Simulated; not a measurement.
{"formula": "TeSe4", "space_group": "Cc", "property": "phonon spectrum", "method": {"name": "harmonic phonons by finite displacements in r²SCAN+rVV10", "program": "Our DFT code for the forces and phonopy 4.13 for the interpolation, with our own scripts for the force constants and sums", "known_error": "In our tests of r²SCAN, 11 of 136 crystals with a measured structure had an imaginary mode, and in 7 crystals whose lowest mode was at 20i to 73i cm⁻¹, VASP's lay within 9 cm⁻¹ of it."}, "notes": ["The force constants are from frozen waves at 6 distinct wavevectors, on a superlattice that is at least 9 Å across.", "The LO–TO splitting is from Born charges and ε∞ found by perturbation theory in our DFT code with r²SCAN.", "The optical frequencies at Γ are without the shift of the longitudinal modes.", "The zone's boundary is listed only where a wave doubles the cell.", "The dispersion's lines are in the reciprocal axes of the conventional cell, and run from Γ up to the wave that doubles the primitive cell. A point with * is interpolated, which is least sure for the lowest branches, and can make a real mode imaginary. At ζ = 0 the longitudinal modes have their shift for that direction. On a superlattice under 10 Å across, a low mode with * can be off by half or more, as one was in our test of HfVGe. A mode with * that lies below the lowest calculated one may be the interpolation's own error.", "A negative frequency is an imaginary one.", "Wavevectors q are in the reciprocal axes of the conventional cell.", "The values leave out spin–orbit coupling.", "The remaining notes are on the crystal's structure and ground state.", "Without spin–orbit coupling, a narrow gap in r²SCAN+rVV10 of a compound of Sb, Te, Hg or Tl can be too wide as well as too narrow."], "caution": "Some of these results are doubtful; see the notes after them.", "values": {"has_imaginary_modes": true, "most_imaginary_frequency_cm-1": -18, "most_imaginary_at": "q = (1/2, 1/2, 0)", "highest_frequency_cm-1": 281, "optical_frequencies_at_gamma_cm-1": [33, 36, 43, 50, 55, 60, 69, 71, 81, 88, 88, 96, 108, 115, 120, 123, 143, 148, 155, 161, 162, 200, 208, 262, 271, 277, 280], "highest_longitudinal_frequency_at_gamma_cm-1": 281, "frequencies_at_zone_boundary_cm-1": {"q = (1/2, 1/2, 0)": [-18, 26, 32, 38, 43, 47, 49, 60, 65, 70, 73, 76, 80, 90, 97, 102, 107, 115, 132, 136, 151, 151, 161, 163, 205, 209, 260, 269, 276, 278], "q = (1, 0, 0)": [-6, 11, 18, 32, 41, 43, 51, 56, 59, 68, 74, 83, 85, 87, 93, 107, 117, 119, 126, 144, 149, 153, 163, 163, 200, 209, 261, 271, 277, 280], "q = (1/2, 1/2, 1/2)": [3, 16, 35, 38, 42, 47, 53, 62, 66, 68, 76, 79, 82, 85, 95, 100, 109, 111, 130, 136, 147, 148, 161, 162, 206, 206, 264, 265, 277, 278], "q = (1, 0, 1/2)": [14, 14, 31, 31, 43, 43, 54, 54, 64, 64, 80, 80, 85, 85, 97, 97, 118, 118, 138, 138, 152, 152, 163, 163, 206, 206, 266, 266, 278, 278], "q = (0, 0, 1/2)": [18, 18, 25, 25, 41, 41, 54, 54, 66, 66, 78, 78, 86, 86, 98, 98, 118, 118, 145, 145, 155, 155, 163, 163, 207, 207, 267, 267, 279, 279]}, "dispersion_cm-1": {"(ζ, 0, 0)": {"ζ = 0": [0, 0, 0, 33, 36, 43, 50, 55, 60, 69, 71, 81, 88, 89, 98, 108, 115, 120, 130, 143, 149, 155, 161, 164, 200, 209, 262, 271, 277, 280], "ζ = 1/2*": [-10, 9, 24, 31, 36, 42, 50, 56, 60, 69, 71, 83, 86, 88, 95, 108, 116, 120, 128, 143, 151, 153, 163, 163, 200, 209, 262, 271, 277, 280], "ζ = 2/3*": [-10, 11, 26, 29, 38, 43, 50, 56, 59, 69, 72, 84, 84, 87, 94, 107, 117, 119, 127, 143, 151, 152, 163, 163, 200, 209, 261, 271, 277, 280], "ζ = 1": [-6, 11, 18, 32, 41, 43, 51, 56, 59, 68, 74, 83, 85, 87, 93, 107, 117, 119, 126, 144, 149, 153, 163, 163, 200, 209, 261, 271, 277, 280]}, "(0, ζ, 0)": {"ζ = 0": [0, 0, 0, 33, 37, 43, 50, 55, 60, 69, 71, 81, 88, 88, 96, 109, 115, 122, 123, 147, 148, 161, 162, 170, 208, 208, 262, 271, 277, 280], "ζ = 1/2*": [-18, 23, 29, 40, 43, 46, 49, 61, 65, 69, 73, 75, 80, 90, 97, 102, 107, 114, 131, 137, 151, 152, 162, 162, 205, 209, 260, 269, 276, 278], "ζ = 3/4*": [-27, 12, 23, 32, 39, 43, 51, 59, 65, 71, 73, 82, 85, 89, 91, 106, 115, 119, 129, 140, 149, 154, 161, 162, 202, 209, 260, 270, 276, 279], "ζ = 1": [-6, 11, 18, 32, 41, 43, 51, 56, 59, 68, 74, 83, 85, 87, 93, 107, 117, 119, 126, 144, 149, 153, 163, 163, 200, 209, 261, 271, 277, 280]}, "(0, 0, ζ)": {"ζ = 0": [0, 0, 0, 34, 36, 43, 50, 55, 61, 69, 71, 81, 88, 88, 97, 108, 115, 120, 143, 147, 155, 155, 161, 163, 200, 209, 264, 271, 277, 280], "ζ = 1/24*": [-2, 2, 5, 34, 36, 43, 50, 55, 61, 69, 71, 81, 88, 88, 97, 108, 115, 120, 143, 147, 155, 155, 161, 163, 200, 209, 264, 271, 277, 280], "ζ = 1/4*": [9, 11, 25, 30, 33, 44, 50, 56, 66, 70, 71, 80, 87, 88, 97, 105, 116, 120, 143, 147, 155, 155, 162, 163, 203, 209, 264, 269, 277, 280], "ζ = 1/2": [18, 18, 25, 25, 41, 41, 54, 54, 66, 66, 78, 78, 86, 86, 98, 98, 118, 118, 145, 145, 155, 155, 163, 163, 207, 207, 267, 267, 279, 279]}}, "density_of_states": {"bin_width_cm-1": 20, "percent_of_modes": [3, 9, 10, 13, 13, 9, 5, 9, 7, 0, 7, 0, 0, 13, 0], "percent_imaginary": 3.4}, "mean_frequency_cm-1": null, "zero_point_energy_meV_per_atom": null, "vibrational_entropy_J_per_K_mol_atoms": null, "isochoric_heat_capacity_J_per_K_mol_atoms": null}, "structure": {"cell": {"a": 14.878, "b": 4.822, "c": 10.174, "beta": 118.16}, "sites": [["Te", "4a", 0, 0.2116, 0], ["Se", "4a", 0.0762, 0.4433, 0.7494], ["Se", "4a", 0.1505, 0.1501, 0.6499], ["Se", "4a", 0.3561, 0.4734, 0.5494], ["Se", "4a", 0.3942, 0.305, 0.7836]], "relaxed_in": "r²SCAN+rVV10", "starting_structure": "a calculated one from the Alexandria database"}, "ground_state": {"method": "r²SCAN+rVV10", "program": "our DFT code", "energy_above_hull_meV_per_atom": 117, "magnetic_order": "none"}, "notes_on_the_results": {"notes": ["There are imaginary modes at 2 of the 6 wavevectors that were calculated. The lowest calculated mode is 18i cm⁻¹ at q = (1/2, 1/2, 0). It has 83% of its kinetic energy on Se and 17% on Te. Se moves furthest. So the crystal would probably distort at 0 K, unless zero-point motion prevents it. Heat can make such a structure stable, which harmonic phonons can't show.", "The sums over the modes don't count as values, since they need every mode to be real. With every imaginary mode, which is 3.4% of all, taken as a real one of the same size, the sums over the zone give a mean frequency of 119 cm⁻¹, a zero-point energy of 22.1 meV per atom, and at 298 K an entropy of 46.1 and a heat capacity of 24.0 J/(K·mol of atoms). The lowest gap in the spectrum runs from 170 to 200 cm⁻¹."]}, "run_times": {"this_property": ["Our DFT code, r²SCAN+rVV10 single point, 138 runs: from 17 s (10 atoms, 192 k-points) to 62 s (20 atoms, 96 k-points) on 16 vCPUs (AMD EPYC), summing to 98 min.", "Our DFT code, r²SCAN DFPT permittivity and Born charges with their ground state (10 atoms, 81 k-points, 375-point k-mesh for the density and further k-points of its own for the field's response): 10 s on one H100 GPU.", "phonopy, phonon spectrum and thermal properties from given force constants (10 atoms): 3 s on 4 vCPUs (AMD EPYC).", "phonopy, phonon density of states from given force constants (10 atoms): 2 s on 4 vCPUs (AMD EPYC).", "phonopy, phonon dispersion from given force constants (10 atoms): 1 s on 4 vCPUs (AMD EPYC).", "Together these used 26 vCPU-hours and 10 s of an H100."]}}